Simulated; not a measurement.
{"formula": "C20H22N2O10", "space_group": "P-1", "property": "relaxed structure and formation energy", "method": {"name": "r²SCAN+rVV10", "program": "dft", "known_error": "On molecular and organic crystals with hydrogen in our tests, none with a Hubbard U, it put 14 formation energies 0.1 eV per atom below their measured enthalpies, and made volumes 5% too small, on average. Its competing phases and elements may have used any of our builds. Put on one zero, their energies agreed within 0.13 meV per atom in nine of ten, but about one magnetic run in fifty ended in another state."}, "notes": ["The hull is built from a list of measured and predicted phases of these elements, in the same method. Most of those were relaxed by a learned potential and then loosely by DFT, which in a few left the potential's cell as it was.", "The formation energy leaves out zero-point energy, which matters with so much hydrogen, and in our tests those of compounds rich in N–H bonds lay 0.06 to 0.19 eV per atom below their measured enthalpies.", "The cohesive energy is relative to free atoms, and not to free molecules.", "An organic compound can lie far above the hull and still keep, since its bonds change only over high barriers.", "The groups are judged by their atoms' distances, and leave out bonds to metals.", "A label such as C1 counts that element's sites, in the structure's order.", "The formation energy is relative to graphite, H₂ molecules, O₂ molecules and N₂ molecules.", "Our list of phases has no other structure of this formula, so none was compared.", "In a crystal of molecules, the gap in r²SCAN+rVV10 was typically 35 to 45% narrower than by G₀W₀ in our tests."], "caution": "Some of these results are doubtful; see the notes after them.", "structure": {"cell": {"a": 5.97, "b": 8.72, "c": 9.649, "alpha": 68.91, "beta": 79.18, "gamma": 84.53}, "sites": [["C", "2i", -0.0063, 0.3824, 0.3129], ["C", "2i", 0.0553, 0.3777, 0.5762], ["C", "2i", 0.0862, 0.5592, 0.5554], ["C", "2i", 0.0752, 0.9625, 0.0467], ["C", "2i", 0.2633, 0.8549, 1.0156], ["C", "2i", 0.2945, 0.8032, 0.8912], ["C", "2i", 0.2755, 0.2908, 0.5421], ["C", "2i", 0.3858, 0.2905, 0.9189], ["C", "2i", 0.4865, 0.7113, 0.8646], ["C", "2i", 0.4254, 0.8026, 0.1126], ["H", "2i", 0.0423, 0.6924, 0.3158], ["H", "2i", 0.0623, 0.9823, 0.1529], ["H", "2i", 0.1733, 0.8331, 0.814], ["H", "2i", 0.1776, 0.8815, 0.4931], ["H", "2i", 0.2007, 0.058, 0.3732], ["H", "2i", 0.2635, 0.5943, 0.5132], ["H", "2i", 0.2517, 0.3337, 0.8511], ["H", "2i", 0.2111, 0.3969, 0.0752], ["H", "2i", 0.5238, 0.6712, 0.7683], ["H", "2i", 0.4042, 0.8382, 0.2109], ["H", "2i", 0.4625, 0.0976, 0.6136], ["O", "2i", 0.0063, 0.2277, 0.3458], ["O", "2i", 0.0379, 0.4853, 0.1817], ["O", "2i", 0.2727, 0.948, 0.3989], ["O", "2i", 0.3025, 0.1414, 0.64], ["O", "2i", 0.4199, 0.3556, 0.433], ["N", "2i", 0.3582, 0.3318, 0.0424]], "relaxed_in": "r²SCAN+rVV10", "before_relaxation": {"source": "a measured one from the Crystallography Open Database", "space_group": "P-1", "cell": {"a": 6.072, "b": 9.41, "c": 10.012, "alpha": 64.52, "beta": 78.8, "gamma": 80.2}, "sites": [["C", "2i", 0.0052, 0.3803, 0.3332], ["C", "2i", 0.0706, 0.3851, 0.5808], ["C", "2i", 0.0806, 0.5611, 0.5461], ["C", "2i", 0.0816, 0.9573, 0.04], ["C", "2i", 0.2623, 0.8535, 0.9969], ["C", "2i", 0.2646, 0.8138, 0.8785], ["C", "2i", 0.2961, 0.3024, 0.5503], ["C", "2i", 0.3774, 0.2986, 0.9642], ["C", "2i", 0.4452, 0.7229, 0.8414], ["C", "2i", 0.4458, 0.793, 0.0764], ["H", "2i", 0.0092, 0.6731, 0.3197], ["H", "2i", 0.091, 0.962, 0.132], ["H", "2i", 0.1433, 0.849, 0.8243], ["H", "2i", 0.165, 0.893, 0.462], ["H", "2i", 0.19, 0.06, 0.36], ["H", "2i", 0.2339, 0.5905, 0.5022], ["H", "2i", 0.2558, 0.3383, 0.9102], ["H", "2i", 0.258, 0.392, 0.117], ["H", "2i", 0.4466, 0.6977, 0.761], ["H", "2i", 0.4484, 0.8149, 0.1582], ["H", "2i", 0.465, 0.1234, 0.6375], ["O", "2i", 0.0225, 0.2333, 0.374], ["O", "2i", 0.0536, 0.4782, 0.2004], ["O", "2i", 0.2407, 0.9544, 0.37], ["O", "2i", 0.3362, 0.1599, 0.6565], ["O", "2i", 0.4302, 0.3621, 0.4405], ["N", "2i", 0.3801, 0.3303, 0.0807]]}}, "values": {"formation_energy_eV_per_atom": -0.441, "energy_above_hull_meV_per_atom": 184, "cohesive_energy_eV_per_atom": 4.95, "band_gap_eV": 2.16, "gap_is_direct": false, "least_direct_gap_eV": 2.19, "density_g_per_cm3": 1.63, "volume_Å3_per_atom": 8.52, "magnetic_order": "none", "covalent_groups_of_non_metals_per_formula_unit": {"C8H6O8": 1, "C12H12N2": 1, "H2O": 2}, "dimensions_of_bonding": 0, "is_polar": false, "nearest_neighbours_Å": {"H–O": 0.98, "H–N": 1.06, "C–H": 1.08, "C–O": 1.22, "C–C": 1.35}, "neighbours": {"C1 and C7": "2 O at 1.22 to 1.32 Å (123 to 125° apart) and 1 C at 1.50 to 1.51 Å", "C2 and C3": "1 H at 1.09 Å and 3 C at 1.50 to 1.56 Å", "C4, C6 and C10": "1 H at 1.08 to 1.09 Å and 2 C at 1.35 to 1.45 Å (C–C–C 119 to 124°)", "C5": "3 C (2 at 1.40 and 1 at 1.45 Å)", "C8 and C9": "1 H at 1.08 Å, 1 N at 1.34 to 1.35 Å and 1 C at 1.37 to 1.38 Å (N–C–C 120 to 121°)", "H1, H2, H3, H6, H7, H9 and H10": "1 C at 1.08 to 1.09 Å", "H4 and H11": "1 O at 0.99 to 1.02 Å, facing 1 O at 1.59 to 1.74 Å (O–H···O 165 to 176°)", "H5": "1 O at 0.98 Å, facing 1 O at 1.76 Å (O–H···O 165°)", "H8": "1 N at 1.06 Å, facing 1 O at 1.65 Å (N–H···O 157°)", "O1, O2 and O5": "1 C at 1.22 to 1.27 Å", "O3": "2 H at 0.98 and 0.99 Å (105° apart)", "O4": "1 H at 1.02 Å and 1 C at 1.32 Å", "N": "1 H at 1.06 Å and 2 C at 1.34 and 1.35 Å (C–N–C 122°)"}, "lowest_mixture_of_other_formulas": [{"formula": "C", "share_of_atoms": 0.352}, {"formula": "H2O", "space_group": "R-3", "share_of_atoms": 0.333, "formation_energy_eV_per_atom": -1.067, "structure_is_from": "the Materials Project"}, {"formula": "(NH4)2CO3·H2O", "space_group": "Pnma", "share_of_atoms": 0.315, "formation_energy_eV_per_atom": -0.855, "structure_is_from": "OQMD"}], "energy_above_that_mixture_meV_per_atom": 184}, "measured": ["Measured at an unlisted temperature: a = 6.072 Å, b = 9.410 Å, c = 10.012 Å, α = 64.52°, β = 78.80° and γ = 80.20° (Braga et al., Crystal Growth & Design, 2012; COD 4517037). The relaxed volume is 8.7% smaller. In the measured cell, the relaxed fractional coordinates put the farthest atom 0.65 Å from its measured place."], "notes_on_the_results": {"notes": ["DFT reaches this structure both by itself and after a learned potential has taken the relaxation's first steps. No distortion of lower symmetry was looked for, except any that an order of spins or orbitals brings, so the crystal may be unstable against one.", "The crystal's relaxation moved far from the starting structure.", "Its volume ends 9% smaller and its cell's b ends 7% shorter than in the measured structure from which it began. The calculation leaves out thermal and zero-point expansion.", "The strongest bonds, judged by their lengths, form separate C₁₂H₁₂N₂, C₈H₆O₈ and H₂O groups, and the shortest contact between those is H–O at 1.59 Å. Between atoms other than H it is O–O at 2.58 Å.", "No moments survive from a start with parallel spins.", "The band gap is indirect, from the zone-boundary point k = (0, 0, 0.5) to the zone-boundary point k = (0.5, 0, 0). The least direct gap lies at the zone-boundary point k = (0.5, 0, 0). Here k is in the reciprocal axes of the conventional cell."]}, "run_times": {"relaxation_and_ground_state": ["The learned potential PET-MAD, first guess at the structure, which DFT may not use (54 atoms): 32 s on 4 vCPUs (Intel Xeon).", "r²SCAN+rVV10 single point, 2 runs (54 atoms, 24 k-points, spin-polarised): 13 to 18 s each on 16 vCPUs (AMD EPYC).", "r²SCAN+rVV10 relaxation, 5 runs (54 atoms): from 10 s (16 k-points, 2 steps) to 37 s (24 k-points, 19 steps) on 16 vCPUs, summing to 1.8 min.", "r²SCAN+rVV10 single point with band energies, 3 runs (54 atoms, 24 k-points): from 11 s (bands at 15 k-points) to 20 s (bands at 85 k-points) on 16 vCPUs (AMD EPYC), summing to 49 s.", "Together these used 52 vCPU-minutes."]}}